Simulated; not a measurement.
{"formula": "CuSc2Se4", "space_group": "Fd-3m", "property": "orbital make-up of the electronic states", "method": {"name": "r²SCAN, with Löwdin's projections of the states", "program": "our DFT code", "known_error": "In our tests on 61 crystals, our DFT code and VASP agreed within 0.05 eV on a centre and 1 point on a share nine times in ten, but another choice of orbitals often changes a share by 10 to 60% of itself, and typically moves a centre by 0.1 eV, or by 0.3 for an early metal's d and 0.7 for a metal's p."}, "notes": ["Our DFT code projects the states on free atoms' orbitals, made orthogonal by Löwdin's method, and our own script averages over energy, so counts and shares are approximate.", "A shell's centre is the mean energy of the middle 80% of its filled states, over all its element's atoms, and its marks are the means around their 10% and 90% points. Its count includes its share of the bonds, so a formally empty shell has one too.", "Energies are from the Fermi level, and states are counted down to −12 eV, or −17 for Sc 3d and Se 4p. A shell may have gaps between its marks, so its centre is a mean and needn't be a level. Weight in a distant band can pull a mark far out, and the centre too.", "Densities of states are of both spins, and are converged to about 5%, except beside narrow peaks and in dips. Those at the Fermi level are averaged over about 0.1 eV, so beside a steep edge they take in its tail.", "The rest of the states lies in shells that aren't named, such as most elements' outer s, or in no orbital, as between the atoms. Most metals' empty p shells aren't projected on, so their neighbours' counts and shares take in part of that weight.", "The d shell of Sc is wide enough to take in part of the neighbours' states, so its weight in the filled states and at the Fermi level can be too high.", "These states are calculated without spin–orbit coupling, which would split Se 4p."], "structure": {"origin_choice": 2, "cell": {"a": 10.884}, "sites": [["Cu", "8a", 0.125, 0.125, 0.125], ["Sc", "16d", 0.5, 0.5, 0.5], ["Se", "32e", 0.2526, 0.2526, 0.2526]], "relaxed_in": "r²SCAN", "starting_structure": "a calculated one from the Open Quantum Materials Database"}, "values": {"filled_shells": {"Cu 3d": {"electrons_per_atom": 9.6, "centre_eV": -1.78, "lower_mark_eV": -3.1, "upper_mark_eV": -0.5}, "Sc 3d": {"electrons_per_atom": 1.6, "centre_eV": null, "lower_mark_eV": null, "upper_mark_eV": -0.6}, "Se 4p": {"electrons_per_atom": 4.7, "centre_eV": -2.24, "lower_mark_eV": -3.9, "upper_mark_eV": -0.6}}, "states_at_the_fermi_level_per_eV_per_atom": 0.38, "mean_states_per_eV_per_atom_in_ranges_from_the_fermi_level": {"−1.5 to 0 eV": 1.09, "−0.3 to 0 eV": 0.51, "0 to 0.3 eV": 0.32, "0 to 1.5 eV": 0.097}, "shares_at_the_fermi_level_percent": {"Se 4p": 66, "Cu 3d": 23, "Sc 3d": 8, "the rest": 3}, "states_at_the_fermi_level_per_eV_per_atom_of_its_element": {"Cu 3d": 0.61, "Sc 3d": 0.11, "Se 4p": 0.44}}, "ground_state": {"method": "r²SCAN", "program": "our DFT code", "energy_above_hull_meV_per_atom": 51, "magnetic_order": "none"}, "notes_on_the_results": {"notes": ["Part of Sc 3d lies far down, among the s bands, which pull its lower mark down to −8.3 eV, and can pull its centre too, which comes out at −2.18 eV, so neither is given as a value.", "Within 1.5 eV of the Fermi level the density of states, per eV and atom and averaged over about 0.1 eV, is highest (1.60) at −1.40 eV. It stays above half of that from −1.98 to −1.18 eV, which reaches beyond those 1.5 eV. Unaveraged, it is under 0.002, as in a gap or a very light band, from about +0.72 to +1.27 eV."]}, "run_times": {"this_property": ["Our DFT code, r²SCAN single point with density of states (14 atoms, 6×6×6 k-mesh, 11×11×11 k-mesh for the density of states): 16 s on 16 vCPUs (AMD EPYC)."]}}